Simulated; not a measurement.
{"formula": "Ca3Al3NbSi2O14", "space_group": "P321", "property": "point defect", "of": {"defect": "Ti on Al's site"}, "method": {"name": "HSE06 supercell at one k-point, with the atoms held where r²SCAN left them after a search in PBEsol, and corrected for its size", "program": "VASP 6.6.1, with our DFT code for the band gap and the permittivities, and pydefect 0.10.1 for the correction"}, "notes": ["Charges from +1 to −1 were calculated, in a supercell of 69 atoms whose images lie 9.4 Å apart. There, at one mean-value k-point, away from Γ, VASP relaxed twelve defect structures with PBEsol, and then, with r²SCAN, the best at each charge that the defect held. A relaxation stops, often at its first step in the second functional, once it is predicted to gain under 4 meV more in the first or 8 meV in the second, and that gain is counted. One that runs out of steps may have up to 50 meV left. The size correction (after Kumagai and Oba) uses a static permittivity of 14.0 to 17.0 by axis.", "Where Ti has a partly filled d or f shell, its levels are less sure, since its structures and spins come from semilocal functionals, and a hybrid too can misplace such a shell.", "Each charge's spin was chosen at a k-point that splits degenerate levels, and in PBEsol unless another came close there, so a higher one may be the true one. Only the nearest neighbours are listed, so longer bonds may be left out.", "The remaining notes are on the crystal's structure and ground state.", "In a wide-gap oxide of Ti, V, Nb, Ta, Mo or W, the gap in r²SCAN is typically 0 to 15% below the measured edge of absorption, by our tests."], "caution": "Some of these results are doubtful; see the notes after them.", "structure": {"cell": {"a": 8.011, "c": 4.911}, "sites": [["Ca", "3e", 0.4232, 0, 0], ["Al", "3f", 0.7435, 0, 0.5], ["Nb", "1a", 0, 0, 0], ["Si", "2d", "1/3", "2/3", 0.4558], ["O", "2d", "1/3", "2/3", 0.7812], ["O", "6g", 0.0905, 0.2269, 0.7579], ["O", "6g", 0.155, 0.6835, 0.3197]], "relaxed_in": "r²SCAN", "starting_structure": "a calculated one from the Materials Cloud three-dimensional crystals database, as copied in the data set Massive Atomic Diversity"}, "values": {"host_band_gap_eV": 5.59, "stable_charges": [1, 0, -1], "transition_levels": [{"charges": "+1/0", "above_valence_band_eV": 4.36, "below_conduction_band_eV": 1.23}, {"charges": "0/-1", "above_valence_band_eV": 4.7, "below_conduction_band_eV": 0.89}]}, "ground_state": {"method": "r²SCAN", "program": "our DFT code", "energy_above_hull_meV_per_atom": 17, "magnetic_order": "none"}, "notes_on_the_results": {"notes": ["VASP then ran HSE06 on three of the defect's structures and on the perfect cell, with the atoms held. Those are the states that were stable in r²SCAN or might become so, with any other spin that lay lowest in PBEsol but that neither of the two could hold, and the hybrid hasn't tested any other charge. The valence-band top is the perfect cell's highest level, moved by r²SCAN's step from its k-point to the true top, and the gap of 5.6 eV is HSE06's by our DFT code.", "As the Fermi level rises through the gap, the defect's charge goes from +1 to 0, then −1. (+1/0) lies 4.36 eV above the valence-band top and 1.23 eV below the conduction-band bottom. (0/−1) lies 4.70 eV above the valence-band top and 0.89 eV below the conduction-band bottom.", "Counting from the valence-band top, the study from r²SCAN's energies, in the same gap, has (+1/0) at 4.45 eV; (0/−1) at 4.87 eV.", "At a charge of +1, it has 4 O at 1.84 to 1.89 Å, where Al had 4 O at 1.77 Å. At a charge of 0, with one unpaired electron and 68% of the atoms' spin on one Ti, it has 5 O at 1.91 to 2.20 Å, where Al had 4 O at 1.77 Å, and lies 0.3 Å off the site. At a charge of −1, with two unpaired electrons and 94% of the atoms' spin on one Ti and one Nb, it has 5 O at 1.90 to 2.23 Å, where Al had 4 O at 1.77 Å, and lies 0.4 Å off the site.", "At a charge of −1, HSE06 leaves a force of 0.8 eV/Å, net of any in the perfect cell, on an atom, so that state might gain up to some tenths of an eV by relaxing.", "In r²SCAN another spin lay about as low at a charge of −1. The hybrid may not have been run with that spin, so such a charge may be more stable than it seems here.", "In the study in r²SCAN, the last electron at a charge of −1 is bound hardly more deeply, if at all, than one that traps itself in the perfect crystal, which gains 0.92 eV with its self-interaction avoided. So it may belong or pass to the host, and that charge may not be stable. In such a compound of Nb, HSE06's gap may be too wide as well as too narrow, and the levels' depths err with it."], "on_the_method": {"known_error": "Twenty donors' levels were 0.13 eV from measured ones on average, but the eight deeper than 0.1 eV were 0.3 off and the worst 1.2."}}, "run_times": {"this_property": ["Our DFT code, r²SCAN single point (23 atoms, 36 k-points): 12 s on 4 vCPUs (AMD EPYC).", "Our DFT code, HSE06 single point with band energies (23 atoms, 36 k-points, bands at 5 k-points): 79 s on 16 vCPUs (AMD EPYC).", "Our DFT code, r²SCAN single point with band energies (23 atoms, 72 k-points, bands at 4 k-points): 16 s on 4 vCPUs (AMD EPYC).", "Our DFT code, r²SCAN DFPT Γ-point phonons, permittivity and Born charges with their ground state (23 atoms, 36 k-points, further k-points of its own for the field's response): 42 s on 16 vCPUs (AMD EPYC).", "pydefect, finite-size charge corrections, 14 runs: 2 to 3 s each on 4 vCPUs, summing to 33 s.", "Its runs, timed or not, include those on the perfect crystal, and the semilocal search for the defect's structures."]}}